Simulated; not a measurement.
{"formula": "Ca3Ga2Sn2", "space_group": "Immm", "property": "electric field gradients and quadrupole couplings", "method": {"name": "r²SCAN", "program": "dft", "known_error": "In our tests on 74 crystals, 83 quadrupole couplings of various elements lay typically 10% from the measured ones, and within 25% four times in five, though small ones can be far off."}, "notes": ["The gradients are for atoms at rest. Vzz is the tensor's principal value of largest size. A coupling is the size of eQVzz/h, for the isotope's tabulated quadrupole moment Q (Stone, IAEA, INDC(NDS)-0833, 2021). A site's number counts its element's sites in the structure's order.", "Spin–orbit coupling is left out, which can move the gradients at and beside Sn. In our tests it moved some heavy elements' by next to nothing, and Bi's in Bi₂Se₃ by over half."], "caution": "Some of these results are doubtful; see the notes after them.", "values": {"sites": {"Ca1": {"Vzz_1e21_V_per_m2": -0.94, "asymmetry": 0.13, "isotope": "43Ca", "quadrupole_coupling_size_MHz": 0.93, "highest_NQR_line_MHz": 0.199}, "Ca2": {"Vzz_1e21_V_per_m2": -0.38, "asymmetry": 0.42, "isotope": "43Ca", "quadrupole_coupling_size_MHz": 0.372, "highest_NQR_line_MHz": 0.078}, "Ga": {"Vzz_1e21_V_per_m2": -3.85, "asymmetry": 0.17, "Vzz_axis": "along c (towards a neighbouring Ga)", "isotope": "69Ga", "quadrupole_coupling_size_MHz": 15.9, "highest_NQR_line_MHz": 8.0}, "Sn": {"Vzz_1e21_V_per_m2": -7.7, "asymmetry": 0.58}}}, "structure": {"cell": {"a": 4.338, "b": 4.659, "c": 18.908}, "sites": [["Ca", "2a", 0, 0, 0], ["Ca", "4j", 0.5, 0, 0.181], ["Ga", "4i", 0, 0, 0.4369], ["Sn", "4j", 0.5, 0, 0.355]], "relaxed_in": "r²SCAN", "starting_structure": "a calculated one from the Open Quantum Materials Database"}, "ground_state": {"method": "r²SCAN", "program": "dft", "energy_above_hull_meV_per_atom": 10, "magnetic_order": "none"}, "notes_on_the_results": {"notes": ["By Löwdin's projections, Ga's p orbital along the axis of Vzz holds 0.82 electrons, and the two across it 0.83 each on average. These counts move charge from anions to cations, so they compare only between sites with like neighbours, and to about 0.03 electron. In our tests an imbalance of under 0.2 electron followed the gradient poorly.", "At Ca1, Ca2 and Sn, a coarser mesh of k-points may change the gradient by up to a quarter, or by 0.04 × 10²¹ V/m² where it is small."]}, "run_times": {"this_property": ["r²SCAN single point with electric field gradients, 2 runs (7 atoms): 6 s (1,125 k-points) and 17 s (2,352 k-points) on 16 vCPUs (AMD EPYC).", "r²SCAN single point (7 atoms, 512 k-points): 31 s on 4 vCPUs (AMD EPYC).", "Together these used 8.2 vCPU-minutes."]}}